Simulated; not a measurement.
{"formula": "CaTi(PO4)2", "space_group": "C2/m", "property": "elastic stiffness", "method": {"name": "r²SCAN, from the stresses under strains of about 1% with the atoms relaxed, at 0 K", "program": "dft", "known_error": "In our tests of r²SCAN on semiconductors and insulators without moments, the bulk modulus was typically 6% from the measured one (167 crystals), and the shear modulus 4%, mostly too high (57)."}, "notes": ["The constants are the independent ones, in Voigt's notation, with x along a and y in the plane of a and b.", "The first three moduli are a polycrystal's, as Hill's means of Reuss's and Voigt's bounds, and they give the sound speeds and the Debye temperature. The hydrostatic bulk modulus is a single crystal's, in the limit of zero pressure. The minimum conductivity is Cahill's estimate of what vibrations alone would carry in the same solid fully disordered, at high temperature, and isn't the crystal's.", "An elastically stable crystal can still have unstable vibrations.", "The remaining notes are on the crystal's structure and ground state.", "The gap in r²SCAN is typically 20 to 30% too narrow, by our tests."], "structure": {"cell": {"a": 7.987, "b": 5.233, "c": 6.999, "beta": 91.61}, "sites": [["Ca", "2a", 0, 0, 0], ["Ti", "2c", 0, 0, 0.5], ["P", "4i", 0.3604, 0, 0.7278], ["O", "4i", 0.2309, 0, 0.5612], ["O", "4i", 0.2866, 0, 0.9223], ["O", "8j", 0.0287, 0.2578, 0.2961]], "relaxed_in": "r²SCAN", "starting_structure": "a calculated one, made by putting other elements into a structure from the Materials Project or the Crystallography Open Database and relaxing it with the learned potential PET-OMat"}, "values": {"bulk_modulus_GPa": 81.0, "shear_modulus_GPa": 56.5, "young_modulus_GPa": 137, "poisson_ratio": 0.22, "elastically_stable": true, "elastic_constants_GPa": {"C11": 131, "C12": 63.3, "C13": 32.3, "C22": 258, "C23": 60.1, "C33": 121, "C44": 68.4, "C55": 52.5, "C66": 59.4, "C15": -26.5, "C25": -25.8, "C35": -10.4, "C46": -16.7}, "density_g_per_cm3": 3.16, "hydrostatic_bulk_modulus_GPa": 70.7, "bulk_modulus_bounds_GPa": [70.7, 91.2], "shear_modulus_bounds_GPa": [53.3, 59.6], "universal_anisotropy_index": 0.89, "bulk_over_shear_modulus": 1.43, "young_moduli_along_x_y_z_GPa": [105, 207, 104], "linear_compressibilities_along_x_y_z_per_TPa": [6.46, 1.33, 6.34], "longitudinal_sound_speed_km_per_s": 7.04, "transverse_sound_speed_km_per_s": 4.23, "mean_sound_speed_km_per_s": 4.68, "debye_temperature_K": 605, "minimum_lattice_thermal_conductivity_W_per_m_K": 1.6}, "ground_state": {"method": "r²SCAN", "program": "dft", "energy_above_hull_meV_per_atom": 9, "magnetic_order": "none"}, "run_times": {"this_property": ["r²SCAN relaxation in a fixed cell for the elastic constants, 9 runs (12 atoms, 147 k-points): from 6 s (2 steps) to 22 s (5 steps) on 16 vCPUs (AMD EPYC), summing to 2.0 min."]}}